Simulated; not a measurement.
{"formula": "MgRh2Zn3", "space_group": "P2_1/m", "property": "orbital make-up of the electronic states", "method": {"name": "r²SCAN, with Löwdin's projections of the states", "program": "our DFT code", "known_error": "In our tests on 61 crystals, our DFT code and VASP agreed within 0.05 eV on a centre and 1 point on a share nine times in ten, but another choice of orbitals often changes a share by 10 to 60% of itself, and typically moves a centre by 0.1 eV, or by 0.3 for an early metal's d and 0.7 for a metal's p."}, "notes": ["Our DFT code projects the states on free atoms' orbitals, made orthogonal by Löwdin's method, and our own script averages over energy, so counts and shares are approximate.", "A shell's centre is the mean energy of the middle 80% of its filled states, over all its element's atoms, and its marks are the means around their 10% and 90% points. Its count includes its share of the bonds, so a formally empty shell has one too.", "In our tests against measurement (in arXiv:1505.05245 and arXiv:2007.11150), r²SCAN put the d states of Zn and Cd 1.6 to 3.2 eV too high.", "Energies are from the Fermi level, and states are counted down to −12 eV, or −17 for Zn 3d. A shell may have gaps between its marks, so its centre is a mean and needn't be a level. Weight in a distant band can pull a mark far out, and the centre too.", "Densities of states are of both spins, and are converged to about 5%, except beside narrow peaks and in dips. Those at the Fermi level are averaged over about 0.1 eV, so beside a steep edge they take in its tail."], "caution": "Some of these results are doubtful; see the notes after them.", "values": {"filled_shells": {"Rh 4d": {"electrons_per_atom": 8.9, "centre_eV": -2.11, "lower_mark_eV": -4.3, "upper_mark_eV": -0.9}, "Zn 3d": {"electrons_per_atom": 10.0, "centre_eV": -7.18, "lower_mark_eV": -7.6, "upper_mark_eV": -6.6}}, "states_at_the_fermi_level_per_eV_per_atom": 0.38, "mean_states_per_eV_per_atom_in_ranges_from_the_fermi_level": {"−1.5 to 0 eV": 0.77, "−0.3 to 0 eV": 0.44, "0 to 0.3 eV": 0.3, "0 to 1.5 eV": 0.26}, "shares_at_the_fermi_level_percent": {"Rh 4d": 45, "Zn 3d": 2, "the rest": 53}, "states_at_the_fermi_level_per_eV_per_atom_of_its_element": {"Rh 4d": 0.52, "Zn 3d": 0.013}}, "structure": {"cell": {"a": 5.218, "b": 4.066, "c": 7.968, "beta": 93.67}, "sites": [["Mg", "2e", 0.1164, 0.25, 0.2795], ["Rh", "2e", 0.1596, 0.25, 0.6185], ["Rh", "2e", 0.644, 0.25, 0.8838], ["Zn", "2e", 0.1505, 0.25, 0.9399], ["Zn", "2e", 0.6155, 0.25, 0.2158], ["Zn", "2e", 0.6507, 0.25, 0.5488]], "relaxed_in": "r²SCAN", "starting_structure": "a calculated one from the Alexandria database"}, "ground_state": {"method": "r²SCAN", "program": "our DFT code", "energy_above_hull_meV_per_atom": 23, "magnetic_order": "none"}, "notes_on_the_results": {"notes": ["Within 1.5 eV of the Fermi level the density of states, per eV and atom and averaged over about 0.1 eV, is highest (1.36) at the lower end of that range. Within 1.5 eV of the Fermi level it is lowest (0.14) at +0.70 eV.", "The rest of the states lies in shells that aren't named, such as most elements' outer s, or in no orbital, as between the atoms. At the Fermi level it is so large that the named shells are a poor description. Most metals' empty p shells aren't projected on, so their neighbours' counts and shares take in part of that weight."]}, "run_times": {"this_property": ["Our DFT code, r²SCAN single point with density of states (12 atoms, 315 k-points, 1,872-point k-mesh for the density of states): 39 s on 16 vCPUs (AMD EPYC)."]}}